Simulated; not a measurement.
{"step": "ScI3* + SiH3* → ScI2* + SiH3I*", "face": "ScSi(010)", "about": "Part of a network of reactions for the thermal atomic layer deposition of ScSi on itself. The slab was cut from the crystal at rev-vdW-DF2's lattice (a = 3.975, b = 9.870, c = 3.658 Å), and is 7.6 Å thick, with its lowest 50% of atoms held and Sc and Si outermost. In rev-vdW-DF2 it had the lowest surface energy of 26 endings of 9 low-index faces that aren't polar, each in its smallest cell, at chemical potentials midway between those of the film's equilibria with its two neighbouring solids. In rev-vdW-DF2's tests of this slab with Cl, CO and an adatom, a finer k-mesh than the energies' moved an energy of adsorption by up to 0.01 eV (0.6%), a wider cell (where the site was the same) by 0.007 eV (0.3%), and more held layers by 0.02 eV (1.1%), where the percentages are of those energies' mean size. Its low work function can bring the program's warning of density in the vacuum, but 7.5 Å more vacuum moved the energies of HN(CH₃)₂, CH₃ and Br by at most 0.001 eV (0.1% of their binding).", "method": "Plane-wave PAW DFT in our DFT code. rev-vdW-DF2 made the structures and vibrations, from starts that learned potentials proposed, and r²SCAN+rVV10, optB88-vdW and RPBE are single points on those structures. optB88-vdW is close kin to rev-vdW-DF2, so their agreement shows little, and RPBE has no dispersion, so it binds large fragments too weakly. A star marks what is adsorbed. Each fragment is alone in its cell on a clean face, where a film that grows is crowded and rough. Energies are electronic, with no zero-point energy unless they say so. The slab is Sc32Si32, with its lowest 32 atoms held, in a cell of 1.16 nm² by 25 Å, with a dipole correction. Its k-mesh is 2×2 shifted for structures and 3×3 for energies, which are extrapolated from a Gaussian smearing of 0.2 eV. Each energy had a search for lower electronic states. rev-vdW-DF2's also tested for a magnet, and the other methods have spin only where it found one. Wavenumbers are with the slab held still, so by the reduced mass the stretch of a bond to one of its atoms is too low, by up to about half where that atom is much the lighter. Reactants and products are each at their lowest found, and apart, from runs that aren't among those timed here. For a metal complex that any cycle doses, a whole silane, H2, O2, O3 and N2O, that is only among the forms in which it lands from the gas. Atoms count as bonded within 1.22 times the sum of their covalent radii plus 0.1 Å, and hollows of different stacking aren't told apart.", "search": "The learned potential PET-MAD began 36 scans and 80 guesses with the bonds half made, and refined the lowest. Another learned potential climbed from 32 copies of the lowest tops. DFT tried 1 of the lowest paths, and a lower one may exist. Moves between sites and conformers are taken to be faster than the step. One calculator jumped between all these structures, which is the likely cause of any warning on its trajectory's energy.", "known_errors": ["Against 15 barriers of small molecules on Ru, Rh, Ir and NiAl, derived from measurements (three are those of functionals that match molecular beams, one of them RPBE), the mean absolute error was 0.41 eV (46% of the mean size) in rev-vdW-DF2, 0.50 (55%) in r²SCAN+rVV10, 0.35 (39%) in optB88-vdW and 0.16 (18%) in RPBE. On average rev-vdW-DF2 put the 7 from the gas 0.56 eV (77%) too low, the 5 splittings on the surface 0.29 eV (31%) too low and the 3 recombinations 0.28 eV (22%) too high. In rev-vdW-DF2, 29 differences between them of over 0.2 eV (0.87 on average) were 58% off, and 86% had the right sign. So rev-vdW-DF2 missed our pass mark (0.2 eV and 25%, with differences under 50% off and 85% right in sign). RPBE met it. Trends between faces are barely tested. No measured case had a halogen, a precursor or a large ligand, or was on Mo or a silicide.", "In all 26 whole reactions that were checked against tabulated enthalpies (of metal halides, carbonyls and RuO₄), all four methods put the way from the gaseous precursor to the film too far uphill, by a mean 1.6 to 1.9 eV a molecule (47% to 57% of the mean size). Their spread doesn't show this error, and how it's shared among the steps is unknown.", "A random 162 steps were searched again on PET-MAD alone, about three times as hard and from another seed. In rev-vdW-DF2 its top was over 0.1 eV lower (about 14% of a typical barrier) in 24, and that much higher in 11. Only 10 of the lower ones were converged saddles that lead to the products, and those were at most 0.5 eV lower.", "As a test of the program alone, VASP made r²SCAN+rVV10 single points on the same structures for 1099 steps of smaller fragments without spin. Its barriers differed from our DFT code's by a mean 0.004 eV (0.6% of their mean size), and by at most 0.03."], "outcome": "On the lowest proposed path DFT couldn't converge this step's saddle, so the barrier is only an estimate, which may be too high or too low. The top is no stationary point: DFT relaxed it with its reacting coordinates held where PET-MAD's path was highest, and with springs on any other bond within the adsorbate that was about to part. Its distances from the slab were held too, as a first relaxation slid away from that point or was otherwise unsound. ", "reaction_energy_eV": {"rev-vdW-DF2": 1.63, "r²SCAN+rVV10": 1.59, "optB88-vdW": 1.69, "RPBE": 1.65, "range": "0.10 eV, 6% of their mean size (0.10 eV without RPBE)", "signs": "agree"}, "in_rev-vdW-DF2": {"apart": {"ScI3*": "Sc to 4 Sc and 1 Si; I to 1 Sc (×2); I to 2 Sc", "SiH3*": "Si to 2 Sc; H to 1 Sc", "ScI2*": "Sc to 4 Sc and 1 Si; I to 1 Sc (×2)", "SiH3I*": "Si to 2 Sc and 1 Si; H to 1 Sc (×2); I to 2 Sc"}, "at_the_top": {"bonds_to_the_slab_Å": {"Sc1–Si(s)": [2.59], "Sc1–Sc(s)": [3.23, 3.26, 3.5, 3.58], "I2–Sc(s)": [2.94], "I3–Sc(s)": [2.93], "I4–Sc(s)": [2.91], "Si5–Sc(s)": [2.7, 2.97], "H6–Sc(s)": [1.99]}, "own_bonds_Å": {"Sc1–I2": 2.88, "Sc1–I3": 2.83, "Sc1–Si5": 3.05, "I4–Si5": 2.62, "Sc1–H6": 2.06, "Si5–H6": 1.77, "Sc1–H7": 2.04, "Si5–H7": 1.65, "Si5–H8": 1.52}, "bader_charge_e": -1.31, "bader_charges_e": {"Sc1": 1.43, "I2": -0.69, "I3": -0.66, "I4": -0.57, "Si5": 1.18, "H6": -0.66, "H7": -0.7, "H8": -0.64}, "work_function_eV": {"clean": 2.93, "with_it": 4.0}, "d_band_centre_of_the_bonded_atoms_when_clean_eV": 1.38, "largest_move_of_a_slab_atom_Å": 0.41, "wavenumbers_cm-1": "32i 24i 25 32 59 66 80 85 86 112 175 205 226 249 278 326 684 761 920 1039 1157 1274 1322 1992", "structure_Å": "Sc1 0.00 0.00 2.14; I2 0.62 -2.65 3.07; I3 -2.68 0.07 3.03; I4 4.16 2.39 2.72; Si5 1.60 2.59 2.15; H6 -0.07 2.05 1.96; H7 1.80 0.96 2.24; H8 1.26 2.74 3.63; Si(s) 0.15 -0.30 -0.44; Sc(s) -2.55 -0.30 0.12; Sc(s) 2.85 -0.23 0.12; Sc(s) 0.35 -2.97 0.17; Sc(s) -0.02 2.43 0.01; Sc(s) 5.30 2.38 0.04; Sc(s) 2.31 4.77 0.27"}}, "notes": ["In rev-vdW-DF2, r²SCAN+rVV10, optB88-vdW, RPBE the top lies below the reactants or the products, so the barrier is only the rise to the higher of those."], "doubts": ["Some of these results are doubtful; see the notes after them."], "notes_on_the_results": {"doubts": ["SiH3I* has a pose 0.40 eV lower in rev-vdW-DF2 that counts as broken, though its Si–I distance is only 3.20 Å, so its energy depends on where a bond is taken to end."]}, "run_times": ["a search for a fragment's poses with the learned potential PET-MAD (68 atoms): 453 s on 16 vCPUs (AMD EPYC).", "a search for a step's saddles with the learned potential PET-MAD (72 atoms): 1,888 s on 16 vCPUs (AMD EPYC).", "rev-vdW-DF2 search for a saddle and its ends in our DFT code, with the learned potential PET-MAD choosing the steps (72 atoms): 1,737 s on 16 vCPUs (AMD EPYC).", "rev-vdW-DF2 relaxation of a slab in our DFT code (64 atoms): 66 s on 16 vCPUs (Intel Xeon).", "rev-vdW-DF2 single point on a slab in our DFT code, with a search for lower electronic states, 3 runs (64 to 72 atoms): 26 to 242 s each on 16 vCPUs (AMD EPYC, Intel Xeon).", "r²SCAN+rVV10 single point on a slab in our DFT code, with a search for lower electronic states, 2 runs (64 to 72 atoms): 99 to 241 s each on 16 vCPUs (AMD EPYC, Intel Xeon).", "optB88-vdW single point on a slab in our DFT code, with a search for lower electronic states, 2 runs (64 to 72 atoms): 34 to 64 s each on 16 vCPUs (AMD EPYC, Intel Xeon).", "RPBE single point on a slab in our DFT code, with a search for lower electronic states, 2 runs (64 to 72 atoms): 48 to 105 s each on 16 vCPUs (Intel Xeon).", "searches for saddles and their ends with a learned potential, and not DFT (72 atoms): 24 s on one shared H100.", "rev-vdW-DF2 relaxation of a held top in our DFT code, with the learned potential PET-MAD choosing the steps (72 atoms): 116 s on 16 vCPUs (AMD EPYC).", "rev-vdW-DF2 force constants of an adsorbate by finite differences in our DFT code, 2 runs (72 atoms): 536 to 1,067 s each on 16 vCPUs (Intel Xeon)."]}